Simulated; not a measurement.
{"formula": "K4Si23", "space_group": "Pm-3n", "property": "sound speeds, the Debye temperature, and rough estimates of the thermal conductivity", "method": {"name": "Christoffel's equation for sound, starting from the crystal as relaxed in PBEsol", "program": "dft", "run_in": "PBEsol", "by_quantity": ["Debye temperature, longitudinal speed of sound, transverse speed of sound: PBEsol, from the elastic constants"], "in_general": "The elastic constants, from strained cells in the ground state's own method, give the speeds and the Debye temperature. Cahill's model gives the conductivity of a glass, and Slack's formula a rough one for the crystal, with no scattering calculated and the anharmonicity guessed from Poisson's ratio. In our test on 51 measured crystals, with r²SCAN's elastic constants, Slack's was typically off by a factor of 2.6, either way. The ground state's own program gives the stresses. Our own scripts fit the elastic constants to them, and apply the published formulas."}, "values": {"longitudinal_sound_speed_of_a_polycrystal_in_km/s": 7.78, "shear_sound_speed_of_a_polycrystal_in_km/s": 4.66, "Debye_mean_of_the_sound_speeds_in_km/s": 5.15, "highest_sound_speed_in_any_direction_in_km/s": 7.94, "lowest_sound_speed_in_any_direction_in_km/s": 4.37, "acoustic_impedance_of_a_polycrystal_in_MRayl": 19.2, "Debye_temperature_from_the_elastic_constants_in_K": 565, "least_lattice_thermal_conductivity_at_300_K_by_Cahill's_model_in_W/(m_K)": 1.06, "lattice_thermal_conductivity_at_300_K_by_Slack's_formula_in_W/(m_K)": null}, "structure": {"cell": {"a": 10.261}, "sites": [["K", "2a", 0, 0, 0], ["K", "6c", 0.25, 0, 0.5], ["Si", "6d", 0.25, 0.5, 0], ["Si", "16i", 0.1847, 0.1847, 0.1847], ["Si", "24k", 0, 0.1182, 0.307]], "relaxed_in": "PBEsol", "starting_structure": "a calculated one from the Materials Project"}, "notes_on_the_results": {"notes": ["Sound, from the elastic constants by the DFT code's PBEsol: in a polycrystal 7.78 km/s lengthwise and 4.66 in shear, from a bulk modulus of 77.8 GPa, a shear modulus of 53.5 GPa and a density of 2.47 g/cm³. Its acoustic impedance is 19.2 MRayl.", "The three waves' speeds in km/s are 7.55, 4.86 and 4.86 along a. Over all directions they range from 4.37 to 7.94.", "Debye temperature: 565 K, from a mean speed of 5.15 km/s, which is over the single crystal's directions and weights the slowest waves most.", "Cahill's model gives 1.06 W/(m K) at 300 K for the conductivity that its lattice would have as a glass, which is roughly the least that it could have.", "In PBEsol it is a metal, whose electrons carry and scatter heat, so Slack's estimate is left out."]}, "run_times": {"this_calculation": ["PBEsol relaxation in a fixed cell for the elastic constants, 2 runs (54 atoms, 7×7×7 k-mesh, 5 steps): 2.1 to 2.9 min each on 16 vCPUs (AMD EPYC)."]}}